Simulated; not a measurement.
{"material": "amorphous Ta₇₁Ti₂₃Ba₆ oxide", "nominal_atomic_percent": {"Ba": 1.82, "O": 69.65, "Ta": 21.55, "Ti": 6.98}, "how_its_cells_were_made": "The learned potential PET-MAD-S 1.6 cooled 6 melts of about 102 atoms (starting temperature 4300 to 4500 K) at 94 to 98 K/ps, with its pressure corrected to DFT's, to 45% of their starting temperature, and then to 300 K in a few ps. VASP, in r²SCAN+rVV10 without spin, then relaxed each glass's atoms and volume at 0 K. Springs kept the hot anions from pairing. So fast a quench leaves more disorder than a real glass has, and the composition may really crystallise or unmix.", "cell": "Number 4 of 6. One cell's values scatter about the glass's.", "atoms_in_the_cell": {"Ba": 2, "O": 71, "Ta": 22, "Ti": 7}, "structure": {"method": "A learned potential's quench, last relaxed in r²SCAN+rVV10 by our DFT code.", "cubic_cell_side_angstrom": 11.243, "positions_angstrom": {"Ba": [[2.08, 4.8, 6.61], [5.55, 1.23, 6.07]], "O": [[4.87, 0.76, 8.69], [4.14, 0.95, 3.95], [0.48, 2.57, 2.7], [1.97, 9.53, 3.99], [6.64, 5.74, 4.29], [0.64, 5.35, 2.08], [0.26, 4.72, 4.61], [7.32, 0.12, 10.1], [5.77, 3.96, 7.65], [3.97, 9.49, 1.88], [11.12, 7.75, 3.75], [3.08, 7.41, 6.5], [2.84, 0.87, 6.9], [4.57, 4.59, 5.5], [1.35, 3.07, 0.12], [1.02, 10.0, 6.15], [0.18, 0.52, 4.39], [7.46, 8.69, 5.14], [9.28, 6.09, 2.08], [2.93, 5.21, 0.68], [4.68, 7.48, 8.95], [11.16, 0.93, 7.49], [2.85, 4.54, 3.42], [1.45, 8.55, 8.87], [3.79, 10.43, 10.29], [9.31, 4.17, 3.83], [8.05, 0.37, 6.25], [7.11, 3.39, 5.23], [9.96, 1.33, 9.74], [10.64, 10.18, 2.62], [0.27, 7.42, 6.7], [6.76, 1.39, 3.3], [9.34, 1.83, 3.33], [6.25, 9.51, 7.29], [4.81, 8.86, 4.82], [5.49, 4.92, 10.27], [4.58, 6.88, 3.41], [9.72, 2.45, 6.04], [7.77, 2.33, 8.25], [6.87, 8.15, 2.56], [10.32, 4.52, 11.19], [5.82, 6.85, 6.36], [2.31, 7.36, 2.55], [5.91, 9.56, 11.07], [2.83, 7.65, 11.01], [8.1, 4.29, 10.05], [5.2, 7.33, 0.39], [3.45, 9.65, 7.54], [9.17, 0.56, 0.96], [1.14, 2.58, 5.55], [9.47, 6.45, 5.19], [0.54, 3.32, 9.02], [7.73, 6.61, 0.0], [5.89, 2.24, 10.48], [3.36, 2.52, 1.85], [10.74, 5.08, 7.64], [8.05, 5.46, 7.19], [1.87, 0.75, 9.43], [5.62, 3.58, 2.92], [0.43, 0.8, 0.64], [8.92, 10.71, 8.31], [7.83, 3.72, 1.59], [0.25, 7.87, 0.66], [8.81, 8.15, 7.57], [9.76, 9.66, 5.47], [1.02, 6.1, 10.21], [3.16, 5.21, 8.91], [8.43, 9.3, 0.21], [5.17, 0.56, 1.1], [10.59, 9.73, 10.07], [10.04, 6.8, 9.31]], "Ta": [[9.14, 1.29, 7.55], [11.22, 9.56, 4.33], [3.46, 8.61, 3.42], [6.55, 4.98, 6.21], [4.61, 4.99, 3.71], [10.43, 5.96, 3.58], [0.57, 1.8, 10.15], [0.07, 7.99, 10.04], [7.63, 3.01, 3.39], [9.72, 6.55, 7.05], [8.13, 9.66, 6.67], [8.65, 5.04, 0.56], [10.72, 2.92, 4.5], [6.98, 8.17, 0.72], [9.08, 10.85, 10.5], [1.13, 0.77, 6.14], [6.55, 3.56, 9.38], [1.93, 3.67, 1.78], [5.52, 0.29, 10.56], [10.61, 0.77, 2.18], [4.79, 8.2, 7.27], [3.93, 5.98, 10.3]], "Ti": [[1.59, 6.65, 1.1], [11.07, 4.98, 9.53], [4.11, 8.9, 0.15], [3.29, 11.19, 8.54], [1.68, 8.48, 7.07], [4.89, 1.64, 2.6], [6.29, 7.65, 4.3]]}}, "density": {"method": "The volume that VASP's r²SCAN+rVV10 gave after the learned potential's quench.", "known_error": "It was 4% from the measured density (root mean square) in 45 oxide glasses and dense films.", "g_per_cm3": 6.69}, "thermal_conductivity": {"method": "Calculated by the harmonic theory of Allen and Feldman, in r²SCAN+rVV10 without spin, by our plane-wave PAW DFT code. That relaxed the cell's atoms again at its volume, to 0.003 eV/Å, and found its force constants by perturbation theory, at 500 eV and Γ. They were interpolated to 4×4×4 wavevectors, with the long-ranged forces of the Born charges. A mode's diffusivity sums its couplings to the others by the heat flux, and we gave that sum's delta function a Gaussian's standard deviation of 1.1 meV, which is four spacings of the lower half of the modes. The modes have Bose–Einstein statistics, and the structure is frozen at every temperature. Anharmonicity, the long free paths of sound waves, any electrons' heat and a film's interfaces are left out.", "known_error": "It usually reads low, and it failed its check on films. For about 55 bulk oxide glasses at room temperature, it gave a median 0.8 of the measured value, and 0.65 to 1.1 for eight in ten. About a quarter of those were measured as diffusivities, which we multiplied by our own heat capacities. For 19 oxide and nitride films the median was 0.8 too, but that range was 0.5 to 1.6, and it predicted the changes between one laboratory's films no better than assuming none. In–Zn and In–Ga–Zn oxides read 0.45 to 0.75, and no oxide of Hf or Zr could be checked. Other temperatures are nearly unchecked, and the cold values can be much lower still, as Si₃N₄'s was at 100 K.", "at_300_k_w_per_m_k": 0.696, "along_x_y_and_z_at_300_k_w_per_m_k": [0.744, 0.662, 0.68], "by_temperature_w_per_m_k": {"100 K": 0.37, "150 K": 0.493, "200 K": 0.581, "250 K": 0.647, "300 K": 0.696, "400 K": 0.76, "500 K": 0.799, "600 K": 0.823}}, "dielectric_response": {"method": "Perturbation theory in r²SCAN+rVV10 by our DFT code, on a shifted 2×2×2 mesh, with the ions' part from the harmonic modes at Γ. One soft mode can dominate that part in a cell.", "known_error": "These weren't themselves checked against measurements. In 356 oxide cells both constants were a median 2% above those of a method in VASP, whose static constant erred by about 25% against measured oxides. That one was 1.6 to 1.8 times too high for five of nine films with much La or Zr, and only 0.4 to 0.6 of the four highest measured constants, those of Nb₂O₅, SrTa₂O₆, LaLuO₃ and a bismuth borate.", "electronic_dielectric_constant": 4.34, "static_dielectric_constant": 19.7, "mean_born_charges_e": {"Ba": 2.97, "O": -2.5, "Ta": 6.26, "Ti": 4.86}}, "run_times": ["r²SCAN+rVV10 relaxation, perturbation theory with a field and Allen–Feldman sums in our DFT code (102 atoms): 614 s on 16 vCPUs (AMD EPYC)."]}